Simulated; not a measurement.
{"formula": "BaSi0.5Ge0.5O3", "space_group": "P2_12_12_1", "property": "random alloy", "of": {"alloy": "BaSi1-xGexO3", "x": 0.5}, "method": {"name": "r²SCAN on a special quasirandom cell of 120 atoms, at 0 K and without the entropy of mixing; the gap is HSE06's without spin–orbit coupling, self-consistent on one k-point, plus what a dense mesh adds in the end members, and with degenerate band edges averaged", "program": "The DFT code, and icet 4.0 for the arrangement", "known_error": "In our tests on crystals other than halides to which it gave 4 to 6 eV, HSE06 missed 14 measured band gaps by 0.4 eV on average, nearly always too narrow, and 28 edges of absorption by as much, either way; in 15 alloys, mostly of tetrahedral semiconductors, its bowing was 0.2 eV off on average."}, "notes": ["The distances are means over each shared site's 4 nearest atoms.", "Coordinates of k are in the reciprocal axes of the conventional cell."], "values": {"band_gap_eV": 5.76, "band_gap_with_spin_orbit_eV": 5.76, "gap_type": "indirect", "valence_top_at": "near k = (0.4, 0, 0.11)", "conduction_bottom_at": "Γ", "least_direct_gap_eV": 5.92, "bowing_at_this_x_eV": 0.72, "end_members_gaps_in_this_structure_eV": {"BaSiO3": 6.38, "BaGeO3": 5.49}, "mixing_energy_meV_per_atom": 2.9, "interaction_parameter_eV_per_shared_site": 0.059, "formation_energy_eV_per_atom": -2.854, "density_g_per_cm3": 4.72, "volume_Å3_per_atom": 16.58, "volume_above_vegards_law_percent": 0.0, "mean_nearest_neighbour_distances_Å": {"Si–O": 1.64, "Ge–O": 1.76}}, "structure": {"cell": {"a": 4.609, "b": 5.679, "c": 12.667}, "sites": [["Ba", "4a", 0.2265, 0.1847, 0.1413], [{"Si": 0.5, "Ge": 0.5}, "4a", 0.1747, 0.804, 0.9253], ["O", "4a", 0.1936, 0.2829, 0.5473], ["O", "4a", 0.2386, 0.0891, 0.9076], ["O", "4a", 0.244, 0.6146, 0.8288]], "relaxed_in": "r²SCAN", "starting_structure": "one between the relaxed BaSiO3 and BaGeO3, both begun in the structure of BaSiO3, which is a calculated one from the Materials Project"}, "ground_state": {"method": "r²SCAN", "program": "dft", "energy_above_hull_meV_per_atom": 18}, "notes_on_the_results": {"notes": ["Among measured and predicted phases the hull is of BaGeO3 (C2/c) and BaSiO3 (C2/c), and lies 15 meV per atom below the end members in this structure, from which the mixing energy is taken.", "The structure is the supercell's average, in BaSiO3's symmetry, and the atoms lie up to 0.23 Å from its sites. A learned potential took the relaxation's first steps, and DFT finished it.", "The formation energy is relative to bcc Ba, diamond Ge, diamond Si and O₂ molecules."]}, "run_times": {"this_property": ["r²SCAN single point, 2 runs (20 atoms): 29 s (32 k-points, spin-polarised) and 34 s (120 k-points) on 4 vCPUs (Intel Xeon 6975P-C).", "r²SCAN relaxation (20 atoms, 32 k-points, 6 steps): 26 s on 4 vCPUs (Intel Xeon 6975P-C).", "r²SCAN single point with band energies, 2 runs (20 atoms, 32 k-points): 12 s (bands at 10 k-points) and 47 s (bands at 73 k-points) on 4 vCPUs.", "The learned potential PET-MAD, first guess at the structure, which DFT may not use (20 atoms): 20 s on 4 vCPUs (AMD EPYC).", "r²SCAN single point, 5 runs (20 atoms): from 20 s to 31 s (both of those: 24 k-points, spin-polarised) on 4 vCPUs (AMD EPYC), summing to 2.0 min.", "r²SCAN relaxation, 2 runs (20 atoms, 24 k-points): 26 s (4 steps) and 29 s (6 steps) on 4 vCPUs (AMD EPYC).", "r²SCAN relaxation (120 atoms, 2×2×2 k-mesh, 6 steps): 88 s on 16 vCPUs (AMD EPYC).", "r²SCAN single point with band energies, 2 runs: 20 s (20 atoms, 24 k-points, bands at 72 k-points) and 36 s (120 atoms, 1 k-point, bands at 5 k-points) on 16 vCPUs (AMD EPYC).", "r²SCAN single point with band energies, 4 runs (20 atoms): from 9 s (6 k-points, bands at 4 k-points) to 30 s (24 k-points, bands at 19 k-points) on 4 vCPUs (AMD EPYC), summing to 76 s.", "The learned potential PET-MAD, relaxations of the shaken end members, with the choice of their supercell (120 atoms): 1.8 min on 4 vCPUs (AMD EPYC).", "HSE06 single point with band energies, 4 runs (20 atoms, bands at 4 k-points): from 18 s (18 k-points) to 28 s (6 k-points) on 16 vCPUs (AMD EPYC), summing to 95 s.", "icet and the learned potential PET-MAD, search for a special quasirandom structure, and its relaxation to start DFT from (120 atoms): 2.1 min on 4 vCPUs (AMD EPYC).", "r²SCAN+SOC single point with band energies (20 atoms, 6 k-points, bands at 4 k-points): 37 s on 4 vCPUs (AMD EPYC).", "r²SCAN+SOC single point with band energies (20 atoms, 6 k-points, bands at 4 k-points): 16 s on 16 vCPUs (AMD EPYC).", "HSE06 single point with unfolded bands (120 atoms, 1 k-point, bands at 4 k-points): 57 min on 16 vCPUs (AMD EPYC).", "Together these used 17 vCPU-hours.", "Its runs, timed or not, include those on its pure end members."]}}